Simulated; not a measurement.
{"formula": "Sr2Zn2Ge", "space_group": "C2/m", "property": "optical response and colour of a metal", "method": {"name": "r²SCAN", "program": "dft", "known_error": "In our tests on 21 metals, its reflectance near 633 nm missed the measured one by 4 percentage points in the median, but by 19 to 28 in copper, TiN and AuAl₂, and in an earlier test by 38 in VN."}, "notes": ["The spectrum is that of independent particles, without local fields or spin–orbit coupling. The free electrons' damping isn't calculated, but taken as 0.1 eV. The transitions between bands are smeared by 0.1 eV, and their lifetimes, which would smooth peaks and dips, are left out.", "A reflectance is a flat surface's at normal incidence, and the colour is that of its mirror reflection in daylight. They and ε are means over polarisations. The film is free-standing and has that mean ε, and the sunlight is AM1.5G. The sphere is far smaller than the wavelength, and a value for a range is a mean over photon energy. The dip is the lowest clear local minimum from 390 to 750 nm, and its place is only rough.", "The lowest plasmon is taken as the first energy at which ε₁ rises through zero with an ε₂ under 2, or under 5 if that zero is sharp. The strongest peak of energy loss can lie far higher. Over 8 eV ε₁ often grazes zero, so the plasmon can be many eV wide, and another zero could have counted. Its energy hasn't been tested against measurement."], "values": {"unscreened_plasma_energy_of_free_electrons_eV": 2.24, "least_unscreened_plasma_energy_over_polarisations_eV": 1.76, "polarisation_of_plasmon_and_onset": "in the direction in which the crystal conducts best", "lowest_plasmon_eV": 11.06, "interband_onset_eV": null, "reflectance_percent": {"450 nm": 41, "550 nm": 46, "633 nm": 48, "650 nm": 48}, "permittivity_at_633_nm": {"ε1": 0.12, "ε2": 14}, "dip_in_reflectance": {"wavelength_nm": 390, "reflectance_percent": 38}, "interband_ε2": {"0.5 eV": 36, "0.75 eV": 22, "1 eV": 17, "1.25 eV": 21, "1.5 eV": 20, "2 eV": 14, "3 eV": 9.2, "5 eV": 4.3}, "colour_CIELAB": {"L*": 74, "a*": -2, "b*": 5, "C*": 5}, "sunlight_absorbed_by_an_opaque_piece_percent": 51, "daylight_through_a_10_nm_film_percent": 34, "width_of_hyperbolic_range_eV": 0.0, "absorption_of_a_small_sphere_in_water_um2_per_um3": {"400 to 700 nm": 22, "700 to 1350 nm": 6.4}, "mean_interband_ε2_from_800_to_2500_nm": 22}, "structure": {"cell": {"a": 11.699, "b": 4.366, "c": 11.765, "beta": 115.64}, "sites": [["Sr", "4i", 0.0998, 0, 0.3922], ["Sr", "4i", 0.2986, 0, 0.8642], ["Zn", "4i", 0.0347, 0, 0.9115], ["Zn", "4i", 0.3939, 0, 0.3862], ["Ge", "4i", 0.4301, 0, 0.1819]], "relaxed_in": "r²SCAN", "starting_structure": "a calculated one from the Alexandria database"}, "ground_state": {"method": "r²SCAN", "program": "dft", "energy_above_hull_meV_per_atom": 57, "magnetic_order": "none"}, "notes_on_the_results": {"notes": ["The free electrons' plasma energy is 2.24 eV (2.8 along b, 2.1 at 13° from a and 1.8 at 38° from c). The plasmon is given for light polarised in the direction in which the crystal conducts best. That polarisation's ε₁ first rises through zero at 0.85 eV, but with an ε₂ of 14 that is too damped to count as a plasmon. The lowest zero that is sharp, or has little loss, is the plasmon at 11.06 eV.", "For light polarised in the direction in which the crystal conducts best, the ε₂ of the transitions between bands is already over 1 at 0.3 eV, the lowest energy that is looked at, so no onset is given. A clear window, in which it stays under 1 just above the plasmon, is looked for only where the plasmon lies under 5 eV.", "At 633 nm, by axis, ε is −1.5 + 14i at 13° from c, 0.59 + 18i along b and 1.3 + 12i at 38° from a. Depending on the polarisation, the reflectance runs from 43 to 51%, a contrast of 8 points.", "The absorption of a small sphere of it in water has no strong, clear peak between 0.5 and 5 eV, but rises to 100 μm² per μm³ by 5 eV. The sphere's plasmon needs ε₁ near −3.5 and a small ε₂.", "From 4.12 eV to 5.69 eV, ε₁ is negative for one polarisation and positive for another, and that is the widest of several such stretches. But to count as hyperbolic it has to be larger in size than ε₂ in both, and no such range is 0.05 eV wide. Within that stretch it comes nearest at 4.44 eV, where ε is −2.8 + 4.8i along b and 1.4 + 4.8i nearly perpendicular to the bc plane."]}, "run_times": {"this_property": ["r²SCAN single point with independent-particle optics (10 atoms, 240 k-points, 154 bands, k·p interpolation between the k-points): 48 s on 16 vCPUs (AMD EPYC)."]}}